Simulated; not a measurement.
{"formula": "C13H18N8", "space_group": "P-1", "property": "electric field gradients and quadrupole couplings", "method": {"name": "r²SCAN+rVV10", "program": "dft", "known_error": "In our tests on 74 crystals, 83 quadrupole couplings of various elements lay typically 10% from the measured ones, and within 25% four times in five, though small ones can be far off."}, "notes": ["The gradients are for atoms at rest. Vzz is the tensor's principal value of largest size. A coupling is the size of eQVzz/h, for the isotope's tabulated quadrupole moment Q (Stone, IAEA, INDC(NDS)-0833, 2021). A site's number counts its element's sites in the structure's order.", "Our tests had no ²H, and no ¹⁴N in a molecule. Where water or a CH₃, NH₃ or NH₄ group turns, a measured coupling is an average, and can be far smaller.", "The remaining notes are on the crystal's structure and ground state.", "In a crystal of molecules, the gap in r²SCAN+rVV10 was typically 35 to 45% narrower than by G₀W₀ in our tests."], "caution": "Some of these results are doubtful; see the notes after them.", "structure": {"cell": {"a": 8.113, "b": 9.352, "c": 9.512, "alpha": 94.07, "beta": 104.75, "gamma": 105.96}, "sites": [["C", "2i", 0.0249, 0.4869, 0.2199], ["C", "2i", 0.1338, 0.9761, 0.7473], ["C", "2i", 0.2048, 0.946, 0.1361], ["C", "2i", 0.2152, 0.4581, 0.9121], ["C", "2i", 0.2239, 0.5351, 0.2935], ["C", "2i", 0.2443, 0.4421, 0.5358], ["C", "2i", 0.2465, 0.6848, 0.8352], ["C", "2i", 0.2496, 0.8574, 0.563], ["C", "2i", 0.2896, 0.9284, 0.7223], ["C", "2i", 0.3011, 0.3283, 0.5939], ["C", "2i", 0.3442, 0.3282, 0.3812], ["C", "2i", 0.3997, 0.0133, 0.1649], ["C", "2i", 0.4646, 0.0597, 0.7656], ["H", "2i", 0.0106, 0.8827, 0.7154], ["H", "2i", 0.1154, 0.0641, 0.6806], ["H", "2i", 0.1284, 0.7612, 0.5319], ["H", "2i", 0.1336, 0.0247, 0.0951], ["H", "2i", 0.163, 0.0221, 0.8625], ["H", "2i", 0.155, 0.8416, 0.0578], ["H", "2i", 0.1736, 0.9145, 0.237], ["H", "2i", 0.1874, 0.5222, 0.5763], ["H", "2i", 0.2019, 0.2571, 0.9781], ["H", "2i", 0.2294, 0.9421, 0.4925], ["H", "2i", 0.2675, 0.6521, 0.3457], ["H", "2i", 0.2939, 0.5297, 0.2101], ["H", "2i", 0.3031, 0.2957, 0.7007], ["H", "2i", 0.3631, 0.8232, 0.5473], ["H", "2i", 0.3801, 0.3038, 0.2823], ["H", "2i", 0.4202, 0.3769, 0.0221], ["H", "2i", 0.4639, 0.1481, 0.8479], ["H", "2i", 0.4894, 0.1115, 0.6706], ["N", "2i", 0.0365, 0.4114, 0.8483], ["N", "2i", 0.0695, 0.6499, 0.7692], ["N", "2i", 0.2747, 0.4419, 0.4005], ["N", "2i", 0.2851, 0.3603, 0.9829], ["N", "2i", 0.3266, 0.5935, 0.9093], ["N", "2i", 0.3475, 0.8231, 0.824], ["N", "2i", 0.3633, 0.2573, 0.4964], ["N", "2i", 0.4673, 0.1424, 0.1301]], "relaxed_in": "r²SCAN+rVV10", "starting_structure": "a measured one from the Crystallography Open Database"}, "values": {"sites": {"C1": {"Vzz_1e21_V_per_m2": 3.58, "asymmetry": 0.31}, "C2": {"Vzz_1e21_V_per_m2": 1.01, "asymmetry": 0.74}, "C3": {"Vzz_1e21_V_per_m2": 0.78, "asymmetry": 0.25}, "C4": {"Vzz_1e21_V_per_m2": 2.95, "asymmetry": 0.06}, "C5": {"Vzz_1e21_V_per_m2": 3.04, "asymmetry": 0.35}, "C6": {"Vzz_1e21_V_per_m2": -2.13, "asymmetry": 0.74}, "C7": {"Vzz_1e21_V_per_m2": 2.22, "asymmetry": 0.35}, "C8": {"Vzz_1e21_V_per_m2": 0.89, "asymmetry": 0.13}, "C9": {"Vzz_1e21_V_per_m2": 3.61, "asymmetry": 0.11}, "C10": {"Vzz_1e21_V_per_m2": -1.63, "asymmetry": 0.25}, "C11": {"Vzz_1e21_V_per_m2": -2.11, "asymmetry": 0.25}, "C12": {"Vzz_1e21_V_per_m2": 3.17, "asymmetry": 0.27}, "C13": {"Vzz_1e21_V_per_m2": 0.87, "asymmetry": 0.93}, "H1": {"Vzz_1e21_V_per_m2": 2.79, "asymmetry": 0.04, "isotope": "2H", "quadrupole_coupling_size_MHz": 0.193, "highest_NQR_line_MHz": 0.146}, "H2": {"Vzz_1e21_V_per_m2": 2.77, "asymmetry": 0.03, "isotope": "2H", "quadrupole_coupling_size_MHz": 0.191, "highest_NQR_line_MHz": 0.145}, "H3": {"Vzz_1e21_V_per_m2": 2.76, "asymmetry": 0.02, "isotope": "2H", "quadrupole_coupling_size_MHz": 0.191, "highest_NQR_line_MHz": 0.144}, "H4": {"Vzz_1e21_V_per_m2": 2.85, "asymmetry": 0.03, "isotope": "2H", "quadrupole_coupling_size_MHz": 0.197, "highest_NQR_line_MHz": 0.149}, "H5": {"Vzz_1e21_V_per_m2": 2.86, "asymmetry": 0.03, "isotope": "2H", "quadrupole_coupling_size_MHz": 0.198, "highest_NQR_line_MHz": 0.15}, "H6": {"Vzz_1e21_V_per_m2": 2.73, "asymmetry": 0.05, "isotope": "2H", "quadrupole_coupling_size_MHz": 0.189, "highest_NQR_line_MHz": 0.144}, "H7": {"Vzz_1e21_V_per_m2": 2.78, "asymmetry": 0.05, "isotope": "2H", "quadrupole_coupling_size_MHz": 0.192, "highest_NQR_line_MHz": 0.146}, "H8": {"Vzz_1e21_V_per_m2": 2.98, "asymmetry": 0.11, "isotope": "2H", "quadrupole_coupling_size_MHz": 0.206, "highest_NQR_line_MHz": 0.16}, "H9": {"Vzz_1e21_V_per_m2": 3.89, "asymmetry": 0.14, "isotope": "2H", "quadrupole_coupling_size_MHz": 0.269, "highest_NQR_line_MHz": 0.211}, "H10": {"Vzz_1e21_V_per_m2": 2.74, "asymmetry": 0.04, "isotope": "2H", "quadrupole_coupling_size_MHz": 0.189, "highest_NQR_line_MHz": 0.144}, "H11": {"Vzz_1e21_V_per_m2": 2.72, "asymmetry": 0.06, "isotope": "2H", "quadrupole_coupling_size_MHz": 0.188, "highest_NQR_line_MHz": 0.144}, "H12": {"Vzz_1e21_V_per_m2": 2.68, "asymmetry": 0.08, "isotope": "2H", "quadrupole_coupling_size_MHz": 0.185, "highest_NQR_line_MHz": 0.143}, "H13": {"Vzz_1e21_V_per_m2": 2.98, "asymmetry": 0.09, "isotope": "2H", "quadrupole_coupling_size_MHz": 0.206, "highest_NQR_line_MHz": 0.159}, "H14": {"Vzz_1e21_V_per_m2": 2.66, "asymmetry": 0.05, "isotope": "2H", "quadrupole_coupling_size_MHz": 0.184, "highest_NQR_line_MHz": 0.14}, "H15": {"Vzz_1e21_V_per_m2": 2.82, "asymmetry": 0.11, "isotope": "2H", "quadrupole_coupling_size_MHz": 0.195, "highest_NQR_line_MHz": 0.151}, "H16": {"Vzz_1e21_V_per_m2": 2.83, "asymmetry": 0.19, "isotope": "2H", "quadrupole_coupling_size_MHz": 0.196, "highest_NQR_line_MHz": 0.156}, "H17": {"Vzz_1e21_V_per_m2": 2.63, "asymmetry": 0.03, "isotope": "2H", "quadrupole_coupling_size_MHz": 0.182, "highest_NQR_line_MHz": 0.138}, "H18": {"Vzz_1e21_V_per_m2": 2.64, "asymmetry": 0.03, "isotope": "2H", "quadrupole_coupling_size_MHz": 0.182, "highest_NQR_line_MHz": 0.138}, "N1": {"Vzz_1e21_V_per_m2": -6.88, "asymmetry": 0.42, "Vzz_axis": "at 54° to its shortest bond (to C)", "isotope": "14N", "quadrupole_coupling_size_MHz": 3.4, "highest_NQR_line_MHz": 2.91}, "N2": {"Vzz_1e21_V_per_m2": -7.58, "asymmetry": 0.36, "Vzz_axis": "at 55° to its shortest bond (to C)", "isotope": "14N", "quadrupole_coupling_size_MHz": 3.74, "highest_NQR_line_MHz": 3.14}, "N3": {"Vzz_1e21_V_per_m2": -5.45, "asymmetry": 0.26, "Vzz_axis": "at 88° to its shortest bond (to C)", "isotope": "14N", "quadrupole_coupling_size_MHz": 2.7, "highest_NQR_line_MHz": 2.2}, "N4": {"Vzz_1e21_V_per_m2": -7.25, "asymmetry": 0.37, "Vzz_axis": "at 86° to the line to its nearest atom, an H", "isotope": "14N", "quadrupole_coupling_size_MHz": 3.58, "highest_NQR_line_MHz": 3.02}, "N5": {"Vzz_1e21_V_per_m2": -6.27, "asymmetry": 0.77, "Vzz_axis": "at 57° to its shortest bond (to C)", "isotope": "14N", "quadrupole_coupling_size_MHz": 3.1, "highest_NQR_line_MHz": 2.92}, "N6": {"Vzz_1e21_V_per_m2": -9.79, "asymmetry": 0.41, "Vzz_axis": "at 83° to its shortest bond (to C)", "isotope": "14N", "quadrupole_coupling_size_MHz": 4.84, "highest_NQR_line_MHz": 4.13}, "N7": {"Vzz_1e21_V_per_m2": -7.77, "asymmetry": 0.07, "Vzz_axis": "at 50° to its shortest bond (to C)", "isotope": "14N", "quadrupole_coupling_size_MHz": 3.84, "highest_NQR_line_MHz": 2.95}, "N8": {"Vzz_1e21_V_per_m2": -9.91, "asymmetry": 0.57, "Vzz_axis": "at 35° to its shortest bond (to C)", "isotope": "14N", "quadrupole_coupling_size_MHz": 4.9, "highest_NQR_line_MHz": 4.37}}}, "ground_state": {"method": "r²SCAN+rVV10", "program": "dft", "energy_above_hull_meV_per_atom": 164, "magnetic_order": "none"}, "notes_on_the_results": {"notes": ["By Löwdin's projections, N6's p orbital along the axis of Vzz holds 1.57 electrons, and the two across it 1.12 each on average; N7's p orbital along the axis of Vzz holds 1.58 electrons, and the two across it 1.18 each on average; N8's p orbital along the axis of Vzz holds 1.55 electrons, and the two across it 1.11 each on average. These counts move charge from anions to cations, so they compare only between sites with like neighbours, and to about 0.03 electron. In our tests such counts followed large changes of a gradient, but not always those of about 10%.", "Where the asymmetry is near 1, Vzz's sign and axis say little."]}, "run_times": {"this_property": ["r²SCAN+rVV10 single point with electric field gradients (78 atoms, 60 k-points): 26 s on 16 vCPUs (AMD EPYC).", "r²SCAN+rVV10 single point (78 atoms, 60 k-points): 33 s on 16 vCPUs (AMD EPYC).", "Together these used 16 vCPU-minutes."]}}